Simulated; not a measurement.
{"series": "The residual resistivity of TaC (rock salt) with defects, about 12 for each 100 of all the crystal's sites", "what_changes": "the defect", "about": "These values are gathered from the members' own records, and the series may have further members that aren't given here. A pair of members is compared in the methods that have both. The methods disagree on it if two put it in opposite orders, each by more than any stated margin, and it's otherwise too close to tell if one is within that margin. Signs are counted likewise. A percentage is null where the mean size is within the margin. Agreement between methods doesn't show that they're right.", "quantities": [{"quantity": "the residual resistivity, in µΩ·cm", "methods_and_checks": ["The Kubo–Greenwood formula on plane-wave DFT in VASP, with our own extrapolation from an added scattering rate η to none, in three random supercells of about 200 sites, with their atoms at rest after relaxations by a learned potential and then PBEsol. The cells' scatter leaves a value unsure by several per cent or more, in all the methods alike, so close members' order is unsure. We didn't calculate whether a crystal would hold so much disorder. We compared about 680 of our results with about 3 defects for each 100 sites, in PBEsol, with the dilute limit by another method and program, which they needn't match exactly. In hosts with ample carriers, about 530 defects with no spin gave a median of 0.99 times that limit, with four fifths between 0.78 and 1.22 times, and all between 0.3 and 2.5. Another 70 weak scatterers, whose limit is under 5 µΩ·cm, gave 0.8 to 2.3 times, and 34 that were run with spin 0.2 to 1.9. In semimetals and other hosts with few carriers, 46 gave 0.1 to 3.3 times. That leaves out the cases that we call unresolved and ten whose guests lay in another place, and no larger amount was compared. The functionals share these errors, so their spread is no bound on them. This method narrowly passed its lab check on crystals. r²SCAN (or PBEsol, for three with moments) was off by a factor of 1.32 on average, where our limit for passing is 1.35, against the measured residual resistivities of 21 crystals with 2 to 26% of vacancies or solutes. It gave 0.6 to 1.3 times the measured value, but 3.5 times for one nitride whose perfect crystal is unstable. It put in the right order all ten pairs that differ only in amount, and whose measured values differ by over 20%. None had interstitials or exchanged atoms, and none was of NiAl, TiN, Ru, Mo, Rh or Ir."], "members": [{"member": "Al on sites of Ta", "r²SCAN": 48.4, "PBEsol": 48.6, "LDA": 49.4}, {"member": "B on sites of C", "note": "Spin–orbit coupling, which these values lack, could matter for so weak a scatterer, as the cells have 5d atoms. We haven't sized it here, but in our other runs it raised some such defects' resistivities in other hosts by half or more.", "r²SCAN": 8.1, "PBEsol": 9.1, "LDA": 9.2}, {"member": "Cl on sites of C", "note": "In the relaxation up to 27% of a cell's atoms on sites moved by over 0.6 Å, so the lattice has partly rebuilt itself, and the name says only how it began. A cell changed its shape by 10%, which a film's surroundings might not allow. A relaxation stopped early, with forces of up to 0.18 eV/Å and pressures of up to 0.2 GPa.", "r²SCAN": 149.0, "PBEsol": 142.0, "LDA": 142.0}, {"member": "Cu on sites of Ta", "note": "A relaxation stopped early, with forces of up to 0.45 eV/Å and pressures of up to 0.4 GPa.", "r²SCAN": 137.0, "PBEsol": 132.0, "LDA": 133.0}, {"member": "F on sites of C", "note": "In the relaxation up to 11% of a cell's atoms on sites moved by over 0.6 Å, so the lattice has partly rebuilt itself, and the name says only how it began.", "r²SCAN": 150.0, "PBEsol": 150.0, "LDA": 149.0}, {"member": "H on sites of C", "r²SCAN": 135.0, "PBEsol": 137.0, "LDA": 137.0}, {"member": "Mo on sites of Ta", "r²SCAN": 74.0, "PBEsol": 68.0, "LDA": 67.2}, {"member": "N on sites of C", "r²SCAN": 21.2, "PBEsol": 19.6, "LDA": 19.8}, {"member": "O on sites of C", "r²SCAN": 83.9, "PBEsol": 80.7, "LDA": 80.7}, {"member": "Ru on sites of Ta", "r²SCAN": 212.0, "PBEsol": 202.0, "LDA": 201.0}, {"member": "S on sites of C", "r²SCAN": 99.7, "PBEsol": 95.7, "LDA": 96.2}, {"member": "Si on sites of Ta", "r²SCAN": 92.6, "PBEsol": 91.8, "LDA": 92.8}, {"member": "Ti on sites of Ta", "note": "Spin–orbit coupling, which these values lack, could matter for so weak a scatterer, as the cells have 5d atoms. We haven't sized it here, but in our other runs it raised some such defects' resistivities in other hosts by half or more.", "r²SCAN": 4.1, "PBEsol": 3.8, "LDA": 3.7}, {"member": "W on sites of Ta", "note": "In r²SCAN, PBEsol and LDA the cells differ so much that the value is over 15% unsure.", "r²SCAN": 39.1, "PBEsol": 35.7, "LDA": 35.6}, {"member": "vacancies on sites of C", "r²SCAN": 148.0, "PBEsol": 147.0, "LDA": 147.0}, {"member": "vacancies on sites of Ta", "note": "Up to 12 of a cell's light atoms ended within 1.6 Å of another, and so are bonded to each other.", "r²SCAN": 191.0, "PBEsol": 182.0, "LDA": 183.0}], "agreement": {"margin": 2.0, "all methods": {"on_each_member's_sign": {"agree": 16, "disagree": 0}, "on_each_pair's_order": {"agree": 116, "disagree": 0, "too_close_to_tell": 4}}, "PBEsol against r²SCAN": {"on_each_member's_sign": {"agree": 16, "disagree": 0}, "on_each_pair's_order": {"agree": 116, "disagree": 0, "too_close_to_tell": 4}, "mean_difference": -3.01, "mean_absolute_difference_as_percent_of_the_mean_size": 3.4, "mean_absolute_difference_in_changes_between_members_as_percent_of_their_mean_size": 5.5}, "LDA against r²SCAN": {"on_each_member's_sign": {"agree": 16, "disagree": 0}, "on_each_pair's_order": {"agree": 116, "disagree": 0, "too_close_to_tell": 4}, "mean_difference": -2.91, "mean_absolute_difference_as_percent_of_the_mean_size": 3.5, "mean_absolute_difference_in_changes_between_members_as_percent_of_their_mean_size": 5.6}}}]}